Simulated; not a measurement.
{"material": "amorphous Zn₁O₀.₇₃N₀.₁₈ on monolayer WS₂", "family": "amorphous insulators on monolayer channels", "design": {"channel": "WS2", "host": "Zn", "guest": null, "share": 0.3, "nitrogen": 0.2}, "what": "one periodic stack of amorphous Zn₁O₀.₇₃N₀.₁₈ and monolayer WS₂, with two interfaces", "formula": "W12Zn84H8N16O64S24", "method": "A stack is periodic, with one perfect trigonal prismatic sheet of 12 formula units between the two faces of a film of the insulator. The film was melted and quenched alone by the learned potential PET-MAD, with every mass set to 25 u, and four hydrogens on each face, which extra anions balance (two H₂O in an oxide). Restraints kept it within 21 Å, the anions apart, and each hydrogen on an anion near its face. That potential, with D3's dispersion, laid the sheet on the film and set the stack's height. Then r²SCAN+rVV10 relaxed its atoms for up to about eight steps at Γ, and r²SCAN at one other k-point lined up the sheet and the film's middle by the potentials at their atoms. The insulator's edges are medians over 5 cells of the glass alone, which PET-MAD quenched and r²SCAN relaxed. They are from PBE0 with 1/ε∞ of exact exchange, in one snapshot of PET-MAD's zero-point and 300 K vibrations. The sheet is cut from the 2H crystal, as r²SCAN+rVV10 relaxes that. Its edges are the free sheet's in HSE06, each moved as spin–orbit coupling moves r²SCAN's. The code is our DFT code, but for the crystal, the spin–orbit shifts and the glass's ε∞, which are VASP's.", "check_against_measurements": {"summary": "This method failed its check, against 20 barriers for holes by photoemission on MoS₂ and WS₂ of one or more layers. A change of insulator was 1.31 eV off (root mean square), where 0.5 was allowed and predicting no change gives 1.28. The values were 1.0 eV off, and the worst, one each of TiO₂ and ZnO, 2.5 eV. Three changes of channel on silica were 0.95 eV off, against 0.57. Six conduction edges by internal photoemission were from 0.4 eV too low to 1.4 eV too high. These figures are from before hydrogen was tethered to the anions in the melt. The channel's gap, which the barrier for electrons subtracts, is unchecked, as are the density, the permittivity and the bonds.", "properties": {}}, "caveats": ["The barriers rest on the dipoles of the film's faces, which the potential and the assumed amount of hydrogen set, and the standard errors leave that out. The potential feels no long-range field, and nothing keeps a film unpolarised. So a stack's barriers are for the film's middle, between faces whose own can differ by 2 eV. An insulator that is grown on a sheet may meet it quite differently, and its screening of the sheet's gap isn't included.", "A stack has a gap if r²SCAN gives it over 0.3 eV at its one k-point. The others are averaged in, and the mean is unsound if they are the majority.", "By our own rule, a cell is partly crystallised if its cations' strongest Bragg peak is over half a perfect crystal's. Glassy ones have 0.15 to 0.4 of it, and some lie between.", "The hybrid's gaps of these glasses can miss those of real films by about 2 eV either way. Silica's is 9.9 eV against a measured 8.9 (Afanas'ev and Stesmans, 2000).", "The quick quench leaves defects in some films, such as molecules of water, or silicon with under four anions."], "this_stack": {"electron_barrier_ev": 0.218, "hole_barrier_ev": -0.152, "r2scan_gap_at_one_k_point_ev": 1.223}, "mean_of_all_stacks": {"electron_barrier_ev": 0.245, "hole_barrier_ev": -0.177, "percent_with_a_gap": 100.0}, "partly_crystallised": false, "strongest_bragg_peak_of_the_cations": 0.155, "closest_pair_across_without_hydrogen": {"atoms": "S–Zn", "angstrom": 2.59}, "hydrogens_on_no_anion": 0, "oxygens_with_two_or_more_hydrogens": 0, "quench_ps": 16.2, "structure_from_learned_potential": {"lattice_angstrom": [[10.97, 0.0, 0.0], [-5.485, 9.5, 0.0], [0.0, 0.0, 27.705]], "sites_fractional": [["W", 0.1525, 0.6617, 0.053], ["S", 0.8203, 0.3281, 0.9975], ["S", 0.8226, 0.3291, 0.1096], ["W", 0.3195, 0.9943, 0.0536], ["S", 0.985, 0.6623, 0.9975], ["S", 0.9876, 0.6603, 0.111], ["W", 0.1526, 0.1618, 0.0551], ["S", 0.8187, 0.8266, 0.9992], ["S", 0.8187, 0.8269, 0.112], ["W", 0.3202, 0.4945, 0.0539], ["S", 0.9862, 0.1595, 0.9979], ["S", 0.9867, 0.1629, 0.1114], ["W", 0.4853, 0.8267, 0.0536], ["S", 0.1538, 0.4944, 0.9972], ["S", 0.1536, 0.496, 0.11], ["W", 0.4868, 0.3287, 0.0545], ["S", 0.15, 0.9934, 0.9995], ["S", 0.1543, 0.9947, 0.1109], ["W", 0.6522, 0.6602, 0.0552], ["S", 0.3197, 0.3265, 0.9979], ["S", 0.3205, 0.3291, 0.111], ["W", 0.8208, 0.9942, 0.0552], ["S", 0.4877, 0.6604, 0.9973], ["S", 0.4843, 0.6611, 0.1108], ["W", 0.6547, 0.1618, 0.0541], ["S", 0.3206, 0.8296, 0.9964], ["S", 0.3176, 0.8278, 0.1089], ["W", 0.8203, 0.4953, 0.0544], ["S", 0.4895, 0.1634, 0.9986], ["S", 0.4854, 0.16, 0.1098], ["W", 0.9848, 0.8262, 0.0555], ["S", 0.6538, 0.4952, 0.9984], ["S", 0.6527, 0.4928, 0.1114], ["W", 0.9876, 0.3276, 0.0538], ["S", 0.6552, 0.9944, 0.9981], ["S", 0.6513, 0.9937, 0.11], ["O", 0.5778, 0.0134, 0.5342], ["O", 0.2436, 0.9222, 0.6041], ["O", 0.2564, 0.1578, 0.7593], ["Zn", 0.1633, 0.2526, 0.7814], ["Zn", 0.2086, 0.6584, 0.4949], ["Zn", 0.2811, 0.8052, 0.7073], ["N", 0.7304, 0.0202, 0.2517], ["Zn", 0.4689, 0.7918, 0.8056], ["Zn", 0.2783, 0.5211, 0.5715], ["O", 0.3107, 0.0904, 0.9078], ["Zn", 0.4584, 0.0442, 0.4748], ["Zn", 0.1121, 0.2597, 0.3269], ["O", 0.5653, 0.6684, 0.7144], ["O", 0.6128, 0.7736, 0.5946], ["Zn", 0.9127, 0.1724, 0.2468], ["O", 0.4099, 0.3723, 0.4445], ["O", 0.5157, 0.1879, 0.6119], ["N", 0.5751, 0.9956, 0.4294], ["Zn", 0.61, 0.2009, 0.553], ["Zn", 0.1849, 0.6814, 0.8114], ["Zn", 0.0275, 0.8034, 0.8634], ["O", 0.9569, 0.8741, 0.5733], ["Zn", 0.5919, 0.3856, 0.4609], ["O", 0.5805, 0.7821, 0.3389], ["Zn", 0.8822, 0.7267, 0.6198], ["N", 0.4011, 0.6152, 0.8401], ["O", 0.3157, 0.7011, 0.7591], ["Zn", 0.3828, 0.8182, 0.4234], ["Zn", 0.5047, 0.2656, 0.319], ["Zn", 0.7134, 0.0273, 0.484], ["O", 0.7313, 0.3843, 0.4198], ["O", 0.0669, 0.1375, 0.2679], ["Zn", 0.9626, 0.0486, 0.6645], ["Zn", 0.2564, 0.1926, 0.2569], ["O", 0.1272, 0.6718, 0.2601], ["O", 0.5827, 0.5031, 0.7902], ["Zn", 0.661, 0.8973, 0.397], ["Zn", 0.7823, 0.7528, 0.4719], ["Zn", 0.9282, 0.402, 0.5964], ["Zn", 0.0341, 0.9301, 0.2764], ["N", 0.9808, 0.9388, 0.8928], ["O", 0.3738, 0.5143, 0.6321], ["O", 0.4551, 0.163, 0.8147], ["Zn", 0.3488, 0.2865, 0.512], ["N", 0.4588, 0.8767, 0.6714], ["O", 0.4132, 0.4851, 0.5331], ["O", 0.7433, 0.5675, 0.4933], ["O", 0.9703, 0.3676, 0.2543], ["O", 0.9345, 0.7639, 0.4261], ["Zn", 0.4118, 0.467, 0.3075], ["O", 0.6913, 0.537, 0.6113], ["O", 0.4232, 0.1426, 0.3802], ["Zn", 0.4382, 0.0064, 0.6336], ["Zn", 0.0481, 0.2159, 0.5703], ["Zn", 0.3926, 0.7416, 0.3188], ["O", 0.1343, 0.6033, 0.6761], ["Zn", 0.6266, 0.3544, 0.6465], ["O", 0.1615, 0.156, 0.5372], ["O", 0.7643, 0.3286, 0.8289], ["Zn", 0.7448, 0.8357, 0.7095], ["Zn", 0.7023, 0.4404, 0.8637], ["O", 0.6351, 0.7018, 0.2273], ["Zn", 0.8903, 0.3443, 0.3288], ["Zn", 0.9362, 0.5388, 0.6777], ["O", 0.0437, 0.4947, 0.7878], ["N", 0.5957, 0.4967, 0.3255], ["O", 0.9038, 0.843, 0.6743], ["Zn", 0.204, 0.0473, 0.6987], ["O", 0.4241, 0.8329, 0.1995], ["Zn", 0.8016, 0.9116, 0.5728], ["Zn", 0.8044, 0.1687, 0.6635], ["Zn", 0.8745, 0.5134, 0.7874], ["N", 0.8114, 0.0426, 0.7075], ["Zn", 0.4438, 0.5593, 0.4652], ["O", 0.964, 0.604, 0.6046], ["O", 0.9771, 0.1758, 0.8126], ["N", 0.1765, 0.886, 0.7317], ["O", 0.914, 0.5411, 0.3262], ["O", 0.1202, 0.9027, 0.337], ["Zn", 0.326, 0.3562, 0.6753], ["O", 0.8486, 0.8481, 0.7737], ["Zn", 0.1594, 0.505, 0.2622], ["Zn", 0.1538, 0.5245, 0.4008], ["Zn", 0.6058, 0.6298, 0.371], ["O", 0.8571, 0.9998, 0.3785], ["N", 0.2916, 0.7054, 0.5598], ["Zn", 0.3587, 0.9476, 0.8878], ["Zn", 0.6227, 0.8949, 0.8802], ["Zn", 0.3968, 0.2552, 0.8661], ["Zn", 0.626, 0.0808, 0.2913], ["O", 0.8837, 0.1016, 0.6063], ["O", 0.617, 0.7069, 0.432], ["Zn", 0.2658, 0.9891, 0.7922], ["O", 0.7716, 0.5249, 0.2239], ["Zn", 0.9392, 0.3248, 0.831], ["N", 0.0421, 0.3498, 0.3663], ["Zn", 0.7259, 0.8747, 0.2887], ["Zn", 0.1282, 0.9004, 0.4452], ["Zn", 0.623, 0.1632, 0.3915], ["O", 0.5043, 0.3583, 0.6976], ["Zn", 0.0887, 0.7097, 0.3298], ["Zn", 0.5445, 0.5676, 0.5872], ["Zn", 0.6158, 0.347, 0.2192], ["Zn", 0.5269, 0.5816, 0.8799], ["O", 0.8141, 0.925, 0.5009], ["N", 0.6844, 0.2455, 0.3283], ["N", 0.4408, 0.2309, 0.2504], ["Zn", 0.9442, 0.1845, 0.4048], ["Zn", 0.6498, 0.547, 0.7209], ["N", 0.2669, 0.8716, 0.4729], ["Zn", 0.5921, 0.9629, 0.7226], ["O", 0.5467, 0.4252, 0.895], ["N", 0.2079, 0.8406, 0.8443], ["Zn", 0.4524, 0.688, 0.2235], ["Zn", 0.8852, 0.569, 0.4438], ["Zn", 0.2991, 0.2154, 0.4011], ["O", 0.8533, 0.8054, 0.3016], ["Zn", 0.2866, 0.847, 0.2386], ["O", 0.1708, 0.1531, 0.6514], ["Zn", 0.9763, 0.803, 0.7356], ["O", 0.4875, 0.2187, 0.5032], ["Zn", 0.7401, 0.7003, 0.8178], ["Zn", 0.4922, 0.8329, 0.565], ["Zn", 0.7213, 0.6171, 0.2728], ["Zn", 0.4317, 0.5538, 0.7731], ["O", 0.2509, 0.7266, 0.3675], ["O", 0.8103, 0.3407, 0.6546], ["Zn", 0.4756, 0.7092, 0.6582], ["O", 0.8618, 0.6265, 0.842], ["Zn", 0.0104, 0.0683, 0.4847], ["Zn", 0.6079, 0.1236, 0.8261], ["Zn", 0.3191, 0.973, 0.3449], ["O", 0.6516, 0.1972, 0.1991], ["Zn", 0.2638, 0.8822, 0.5405], ["N", 0.3455, 0.5742, 0.2769], ["O", 0.1803, 0.9559, 0.2299], ["Zn", 0.8206, 0.0207, 0.7799], ["Zn", 0.929, 0.5315, 0.2511], ["O", 0.6911, 0.7734, 0.8766], ["O", 0.554, 0.0128, 0.8906], ["O", 0.418, 0.9315, 0.296], ["O", 0.0746, 0.3971, 0.5599], ["Zn", 0.1694, 0.517, 0.7303], ["O", 0.8443, 0.5847, 0.7273], ["Zn", 0.9529, 0.8944, 0.3724], ["Zn", 0.7302, 0.451, 0.3552], ["O", 0.1205, 0.069, 0.4296], ["Zn", 0.2393, 0.4626, 0.8644], ["O", 0.9138, 0.1877, 0.4732], ["Zn", 0.9462, 0.3638, 0.497], ["Zn", 0.7926, 0.526, 0.5537], ["Zn", 0.064, 0.1243, 0.8678], ["O", 0.0539, 0.372, 0.8905], ["Zn", 0.4633, 0.2914, 0.765], ["O", 0.0364, 0.5345, 0.4597], ["N", 0.6216, 0.9739, 0.792], ["Zn", 0.1413, 0.0227, 0.5915], ["O", 0.2617, 0.4096, 0.7363], ["O", 0.2386, 0.2854, 0.852], ["O", 0.3169, 0.6214, 0.445], ["O", 0.7992, 0.3527, 0.5409], ["Zn", 0.6051, 0.9953, 0.1993], ["Zn", 0.1711, 0.6979, 0.6126], ["O", 0.2918, 0.275, 0.3327], ["H", 0.1547, 0.9547, 0.1964], ["H", 0.7446, 0.2452, 0.1851], ["H", 0.4234, 0.1344, 0.2399], ["H", 0.6929, 0.7363, 0.1987], ["H", 0.0144, 0.9482, 0.9275], ["H", 0.0397, 0.4163, 0.9183], ["H", 0.8724, 0.8876, 0.8936], ["H", 0.3506, 0.1277, 0.9389]]}, "structure_after_r2scan": {"lattice_angstrom": [[10.97, 0.0, 0.0], [-5.485, 9.5, 0.0], [0.0, 0.0, 27.705]], "sites_fractional": [["W", 0.1577, 0.7197, 0.056], ["S", 0.8247, 0.3859, 0.9995], ["S", 0.8252, 0.3868, 0.113], ["W", 0.3247, 0.0529, 0.0561], ["S", 0.9905, 0.7195, 0.9996], ["S", 0.991, 0.7184, 0.1133], ["W", 0.1576, 0.2201, 0.057], ["S", 0.8243, 0.8859, 1.0], ["S", 0.8235, 0.8845, 0.1135], ["W", 0.3245, 0.5524, 0.0559], ["S", 0.9911, 0.2186, 1.0], ["S", 0.9907, 0.2198, 0.1138], ["W", 0.49, 0.8846, 0.0555], ["S", 0.1573, 0.5526, 0.9995], ["S", 0.1585, 0.5535, 0.1129], ["W", 0.4918, 0.3872, 0.0563], ["S", 0.1566, 0.0537, 0.0008], ["S", 0.1584, 0.0526, 0.1133], ["W", 0.6575, 0.7183, 0.0561], ["S", 0.3241, 0.3851, 0.9995], ["S", 0.3254, 0.3874, 0.1133], ["W", 0.8251, 0.0521, 0.0567], ["S", 0.4913, 0.7185, 0.9987], ["S", 0.4907, 0.7188, 0.1121], ["W", 0.659, 0.2196, 0.0566], ["S", 0.3239, 0.8856, 0.999], ["S", 0.3242, 0.8864, 0.1123], ["W", 0.8241, 0.5525, 0.0563], ["S", 0.4941, 0.2216, 0.0004], ["S", 0.4917, 0.2197, 0.1129], ["W", 0.9905, 0.8854, 0.0568], ["S", 0.658, 0.5527, 0.9993], ["S", 0.658, 0.5528, 0.1133], ["W", 0.9911, 0.386, 0.0564], ["S", 0.6593, 0.0529, 0.9997], ["S", 0.656, 0.0492, 0.112], ["O", 0.5621, 0.9891, 0.5417], ["O", 0.2537, 0.91, 0.5992], ["O", 0.2494, 0.1337, 0.7583], ["Zn", 0.1623, 0.2347, 0.7804], ["Zn", 0.2078, 0.6556, 0.4957], ["Zn", 0.2805, 0.7837, 0.7015], ["N", 0.7291, 0.0107, 0.2551], ["Zn", 0.4628, 0.768, 0.8029], ["Zn", 0.2779, 0.509, 0.5717], ["O", 0.313, 0.0636, 0.9095], ["Zn", 0.4314, 0.0599, 0.4547], ["Zn", 0.1164, 0.2595, 0.3272], ["O", 0.5676, 0.6474, 0.717], ["O", 0.6236, 0.7525, 0.6], ["Zn", 0.9123, 0.1654, 0.2498], ["O", 0.4023, 0.3633, 0.4434], ["O", 0.5139, 0.1762, 0.6103], ["N", 0.5754, 0.9953, 0.4305], ["Zn", 0.6017, 0.1856, 0.5493], ["Zn", 0.1796, 0.6605, 0.8052], ["Zn", 0.0266, 0.78, 0.8602], ["O", 0.9513, 0.8535, 0.5705], ["Zn", 0.588, 0.385, 0.4605], ["O", 0.5702, 0.7711, 0.3426], ["Zn", 0.874, 0.7082, 0.6183], ["N", 0.4009, 0.5924, 0.8379], ["O", 0.3163, 0.6829, 0.7549], ["Zn", 0.3799, 0.8134, 0.4247], ["Zn", 0.501, 0.2603, 0.322], ["Zn", 0.6958, 0.0155, 0.4879], ["O", 0.7274, 0.3815, 0.4189], ["O", 0.0675, 0.1331, 0.2687], ["Zn", 0.9635, 0.0319, 0.664], ["Zn", 0.2557, 0.1818, 0.2589], ["O", 0.1255, 0.6675, 0.259], ["O", 0.5868, 0.4765, 0.7915], ["Zn", 0.6498, 0.8807, 0.4025], ["Zn", 0.7772, 0.7426, 0.4756], ["Zn", 0.9269, 0.3822, 0.5955], ["Zn", 0.0283, 0.922, 0.2767], ["N", 0.9843, 0.9153, 0.8929], ["O", 0.3723, 0.4941, 0.6323], ["O", 0.4503, 0.1407, 0.815], ["Zn", 0.3429, 0.2747, 0.5112], ["N", 0.4635, 0.8584, 0.6673], ["O", 0.4125, 0.4715, 0.5331], ["O", 0.7394, 0.557, 0.4953], ["O", 0.963, 0.3614, 0.2515], ["O", 0.9278, 0.7551, 0.4282], ["Zn", 0.4108, 0.4636, 0.3063], ["O", 0.6904, 0.5179, 0.6118], ["O", 0.4146, 0.1287, 0.3859], ["Zn", 0.4419, 0.9962, 0.6333], ["Zn", 0.0597, 0.202, 0.5754], ["Zn", 0.3853, 0.7311, 0.3202], ["O", 0.1374, 0.5852, 0.6712], ["Zn", 0.63, 0.3373, 0.6465], ["O", 0.1566, 0.1373, 0.5349], ["O", 0.7609, 0.3077, 0.8232], ["Zn", 0.7456, 0.8164, 0.7083], ["Zn", 0.6853, 0.4175, 0.8529], ["O", 0.6262, 0.6895, 0.2189], ["Zn", 0.8886, 0.3411, 0.3267], ["Zn", 0.9416, 0.5266, 0.6752], ["O", 0.0431, 0.4724, 0.7825], ["N", 0.593, 0.4912, 0.3239], ["O", 0.9052, 0.8273, 0.6728], ["Zn", 0.2024, 0.0291, 0.6949], ["O", 0.4261, 0.8379, 0.1991], ["Zn", 0.8023, 0.9004, 0.5736], ["Zn", 0.8038, 0.1516, 0.6635], ["Zn", 0.8755, 0.4933, 0.7837], ["N", 0.8107, 0.0235, 0.707], ["Zn", 0.4365, 0.5498, 0.4661], ["O", 0.9617, 0.5873, 0.6022], ["O", 0.9757, 0.1561, 0.8127], ["N", 0.1791, 0.8673, 0.7272], ["O", 0.9141, 0.5368, 0.3254], ["O", 0.118, 0.9, 0.3368], ["Zn", 0.3247, 0.333, 0.6737], ["O", 0.8537, 0.8327, 0.7727], ["Zn", 0.1528, 0.4976, 0.2612], ["Zn", 0.1492, 0.5173, 0.4015], ["Zn", 0.6017, 0.6198, 0.3715], ["O", 0.8433, 0.9851, 0.3732], ["N", 0.3, 0.6943, 0.5589], ["Zn", 0.363, 0.9285, 0.8813], ["Zn", 0.6237, 0.8752, 0.8739], ["Zn", 0.3899, 0.2299, 0.8677], ["Zn", 0.6179, 0.07, 0.2943], ["O", 0.885, 0.0888, 0.607], ["O", 0.6144, 0.6945, 0.4335], ["Zn", 0.2611, 0.9673, 0.7888], ["O", 0.7682, 0.5226, 0.2226], ["Zn", 0.9377, 0.3075, 0.828], ["N", 0.038, 0.343, 0.3656], ["Zn", 0.7411, 0.8943, 0.3043], ["Zn", 0.1167, 0.8827, 0.4505], ["Zn", 0.6427, 0.1679, 0.3931], ["O", 0.5041, 0.3367, 0.6982], ["Zn", 0.0861, 0.7067, 0.3297], ["Zn", 0.543, 0.5467, 0.5874], ["Zn", 0.6163, 0.3427, 0.2237], ["Zn", 0.5262, 0.5576, 0.8772], ["O", 0.8026, 0.9158, 0.5021], ["N", 0.6812, 0.2416, 0.3283], ["N", 0.44, 0.2207, 0.252], ["Zn", 0.9301, 0.1715, 0.4017], ["Zn", 0.6507, 0.5245, 0.7211], ["N", 0.2703, 0.8695, 0.4719], ["Zn", 0.5926, 0.9435, 0.7206], ["O", 0.5443, 0.4014, 0.8953], ["N", 0.2073, 0.8184, 0.8406], ["Zn", 0.4565, 0.6955, 0.2267], ["Zn", 0.8825, 0.5604, 0.4458], ["Zn", 0.2861, 0.2053, 0.4014], ["O", 0.8478, 0.7976, 0.2997], ["Zn", 0.2841, 0.8441, 0.239], ["O", 0.17, 0.1384, 0.6484], ["Zn", 0.9789, 0.7862, 0.7334], ["O", 0.4841, 0.2117, 0.5009], ["Zn", 0.7471, 0.6882, 0.8175], ["Zn", 0.4983, 0.8127, 0.5779], ["Zn", 0.71, 0.619, 0.2694], ["Zn", 0.4337, 0.5289, 0.773], ["O", 0.2456, 0.7224, 0.3679], ["O", 0.8119, 0.3246, 0.6546], ["Zn", 0.472, 0.6818, 0.662], ["O", 0.8624, 0.6042, 0.839], ["Zn", 0.9992, 0.0611, 0.4845], ["Zn", 0.6077, 0.1044, 0.8238], ["Zn", 0.3153, 0.962, 0.3474], ["O", 0.6696, 0.2063, 0.2], ["Zn", 0.3409, 0.9015, 0.5376], ["N", 0.3396, 0.5675, 0.276], ["O", 0.1765, 0.9515, 0.2302], ["Zn", 0.8203, 0.0026, 0.7787], ["Zn", 0.9267, 0.5357, 0.251], ["O", 0.6907, 0.7514, 0.876], ["O", 0.5563, 0.9928, 0.8899], ["O", 0.4132, 0.9242, 0.2972], ["O", 0.0748, 0.3776, 0.5599], ["Zn", 0.1737, 0.4981, 0.7252], ["O", 0.8461, 0.5686, 0.7247], ["Zn", 0.9615, 0.8979, 0.3763], ["Zn", 0.7312, 0.452, 0.354], ["O", 0.1058, 0.0529, 0.4284], ["Zn", 0.2353, 0.4425, 0.8619], ["O", 0.9023, 0.1738, 0.4703], ["Zn", 0.9496, 0.3515, 0.4972], ["Zn", 0.7927, 0.5078, 0.5536], ["Zn", 0.0581, 0.0958, 0.8645], ["O", 0.052, 0.3727, 0.8884], ["Zn", 0.4573, 0.2646, 0.7639], ["O", 0.0341, 0.5266, 0.4617], ["N", 0.6193, 0.9509, 0.7913], ["Zn", 0.1422, 0.9936, 0.5837], ["O", 0.2637, 0.3894, 0.7354], ["O", 0.2327, 0.2618, 0.8529], ["O", 0.3144, 0.6153, 0.4442], ["O", 0.796, 0.3335, 0.5403], ["Zn", 0.6067, 0.0008, 0.2036], ["Zn", 0.1678, 0.6935, 0.6059], ["O", 0.2933, 0.2672, 0.3326], ["H", 0.152, 0.9544, 0.1969], ["H", 0.7693, 0.2532, 0.2077], ["H", 0.4248, 0.1256, 0.2407], ["H", 0.7018, 0.7788, 0.2077], ["H", 0.0306, 0.931, 0.9259], ["H", 0.0398, 0.4408, 0.9065], ["H", 0.8767, 0.8638, 0.8973], ["H", 0.3661, 0.1011, 0.9388]]}, "definitions": "The barrier for holes is the channel's valence edge less the insulator's, and that for electrons is the insulator's conduction edge less the channel's. By our own rule, the glass's valence edge passes over one filled level for every 20 anions, which in oxides usually puts it 0.2 to 0.7 eV under the highest, and with nitrogen can put it further. Its conduction edge passes over up to as many empty levels that are spread over fewer than ten atoms.", "run_times": ["r²SCAN and HSE06 on the channel in our DFT code, 2 runs (3 to 12 atoms): 22 to 28 s each on 16 vCPUs (AMD EPYC, Intel Xeon).", "melt, quench and vibrations of the glass with PET-MAD, 6 runs (147 atoms): 2,649 to 4,424 s each on 4 vCPUs (AMD EPYC).", "r²SCAN relaxation of the glass in our DFT code, with no result: 371 s on 16 vCPUs (AMD EPYC).", "r²SCAN relaxation of the glass in our DFT code, 5 runs (147 atoms): 238 to 810 s each on 16 vCPUs (AMD EPYC, Intel Xeon).", "levels of the glass in our DFT code, once with HSE06 and twice with dielectric-dependent PBE0, 5 runs (147 atoms): 733 to 990 s each on 16 vCPUs (AMD EPYC).", "melt and quench of the film with PET-MAD, 16 runs (172 atoms): 2,183 to 4,288 s each on 4 vCPUs (AMD EPYC).", "relaxation of the sheet on the film with PET-MAD and D3, 16 runs (208 atoms): 386 to 976 s each on 4 vCPUs (AMD EPYC, Intel Xeon).", "r²SCAN+rVV10 relaxation of the stack in our DFT code, 16 runs (208 atoms): 102 to 219 s each on 16 vCPUs (AMD EPYC, Intel Xeon)."]}